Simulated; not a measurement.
{"formula": "GaAlAs2", "space_group": "I-42d", "property": "point defect", "of": {"defect": "interstitial Al"}, "method": {"name": "HSE06 supercell at one k-point, with the atoms held where r²SCAN left them after a search in PBEsol, and corrected for its size", "program": "VASP 6.6.1, with our DFT code for the band gap and the permittivities, and pydefect 0.10.1 for the correction"}, "notes": ["Only its likeliest places were calculated, so a lower one may have been missed. Only the nearest neighbours are listed, so longer bonds may be left out.", "Each charge's spin was chosen at a k-point that splits degenerate levels, and in PBEsol unless another came close there, so a higher one may be the true one.", "The remaining notes are on the crystal's structure and ground state.", "The gap in r²SCAN is typically 20 to 30% too narrow, by our tests."], "caution": "Some of these results are doubtful; see the notes after them.", "structure": {"cell": {"a": 5.672, "c": 11.349}, "sites": [["Ga", "4a", 0, 0, 0], ["Al", "4b", 0, 0, 0.5], ["As", "8d", 0.2501, 0.25, 0.125]], "relaxed_in": "r²SCAN", "starting_structure": "a calculated one from the Alexandria database"}, "values": {"host_band_gap_eV": 2.08, "stable_charges": null, "transition_levels": [{"charges": "+3/+1", "above_valence_band_eV": 0.31, "below_conduction_band_eV": 1.77}, {"charges": "+1/0", "above_valence_band_eV": null, "below_conduction_band_eV": null}]}, "ground_state": {"method": "r²SCAN", "program": "our DFT code", "energy_above_hull_meV_per_atom": 4, "magnetic_order": "none"}, "notes_on_the_results": {"notes": ["Charges from +3 to +1 were calculated, in a supercell of 48 atoms whose images lie 10.6 Å apart. There, at one mean-value k-point, away from Γ, VASP relaxed 15 defect structures with PBEsol, and then, with r²SCAN, the best at each charge that the defect held. A relaxation stops, often at its first step in the second functional, once it is predicted to gain under 4 meV more in the first or 8 meV in the second, and that gain is counted. One that runs out of steps may have up to 50 meV left. The size correction (after Kumagai and Oba) uses a static permittivity of 11.7.", "VASP then ran HSE06 on four of the defect's structures and on the perfect cell, with the atoms held. Those are the states that were stable in r²SCAN or might become so, and the hybrid hasn't tested any other charge. The valence-band top is the perfect cell's highest level, moved by r²SCAN's step from its k-point to the true top, and the gap of 2.1 eV is HSE06's by our DFT code.", "The study in r²SCAN has these doubts. No charge more negative than +1 was calculated. The defect may rearrange again to take more carriers, so which of those are stable isn't known. The hybrid ran only on its structures, so a level beside a charge of 0 isn't settled here either.", "As the Fermi level rises through the gap, the defect's charge seems to go from +3 to +1, then 0. (+3/+1) lies 0.31 eV above the valence-band top and 1.77 eV below the conduction-band bottom. It takes more than one electron at once (negative U), and there the charge +2 lies 0.32 eV higher. (+1/0) is shallow: no supercell had that charge, and a hydrogen-like model with a calculated band mass of 0.25 free-electron masses binds it by roughly 0.025 eV. No negative state was found to be stable in the gap.", "Counting from the valence-band top, the study from r²SCAN's energies, in the same gap, has (+3/+1) at 0.23 eV; (+1/0) shallow, about 0.025 eV from the conduction-band bottom by a hydrogen-like model. Not all of that study's levels are settled.", "At a charge of +3, it has 4 As at 2.46 Å, 3 Al at 2.97 Å and 2 Ga at 2.98 Å. At a charge of +1, it has 4 As at 2.41 to 2.55 Å and 1 Ga at 2.61 Å, and one Ga atom has moved 2.5 Å away from it.", "No run was made at a charge of 0, so a deeper state there isn't ruled out. No run was made at a negative charge, since the search stops where PBEsol shows no level of the defect's own for more electrons, so such a state isn't ruled out. At charges of +3 and +1, six of the structures began with this Al exchanged with a nearby Ga. Low-lying results were relaxed at neighbouring charges too. The promising ones were relaxed with r²SCAN too, and were to count only where they lay over 0.05 eV below the best other structure. In VASP's runs with r²SCAN, those led to a lower structure than the rest of the search did, by 0.87 eV at +1. At +2 the hybrid was run both on the best of those structures and on the best other one, and took the lower by its own energies. At +1 this Al has taken the place of one Ga, and lies 0.14 Å from that site. So the defect is there really Al on Ga's site, with an interstitial Ga 2.61 Å away. At +1 that Ga has 3 Al at 2.61 Å, 1 Ga at 2.62 Å and 6 As at 2.80 to 2.94 Å. No barrier between the forms was calculated, so a higher one may persist, with other levels. With a shallow or a trapped carrier, the defect keeps the form that it has at the charge which binds that carrier. Not every stable charge has that form, and a level between two forms holds only in equilibrium, since the atoms have to change places. At +2 a structure with this Al on Ga's site and one with it as an ordinary interstitial are about equally low, so which of them the defect takes is uncertain. Once this Al has the site of one Ga, and that atom lies about 4.4 Å away or more, the two are taken as separate defects, and aren't counted here. Those may together cost less.", "Another form of this crystal is 1 meV per atom lower, so this one may be unstable to a distortion that this supercell can't hold."], "on_the_method": {"known_error": "This sort of defect wasn't checked systematically, but donors' levels deeper than 0.1 eV were 0.3 eV from measured ones on average, and anion vacancies' 0.5 eV."}}, "run_times": {"this_property": ["Our DFT code, r²SCAN single point (8 atoms, 75 k-points): 6 s on 4 vCPUs (AMD EPYC).", "Our DFT code, HSE06 single point with band energies (8 atoms, 75 k-points, bands at 3 k-points): 44 s on 16 vCPUs (AMD EPYC).", "Our DFT code, r²SCAN single point with band energies (8 atoms, 5×5×5 k-mesh, bands at 4 k-points): 7 s on 4 vCPUs (AMD EPYC).", "Our DFT code, r²SCAN DFPT Γ-point phonons, permittivity and Born charges with their ground state (8 atoms, 75 k-points, 7×7×7 k-mesh for the density and further k-points of its own for the field's response): 45 s on 16 vCPUs (AMD EPYC).", "pydefect, finite-size charge corrections, 24 runs: 2 to 4 s each on 4 vCPUs, summing to 61 s.", "Its runs, timed or not, include those on the perfect crystal, and the semilocal search for the defect's structures."]}}